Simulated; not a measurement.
{"formula": "RbCoCl3", "space_group": "P6_3/mmc", "property": "effective masses", "method": {"name": "r²SCAN+U+rVV10 without spin–orbit coupling or phonons, as the bare bands' conductivity masses, averaged over each edge's carriers at 300 K", "program": "The DFT code and BoltzTraP2 26.3.1"}, "notes": ["A carrier's mass is the harmonic mean over directions.", "The distance to the next band is the least at one k-point, among the states within 0.1 eV of the edge.", "The masses are averaged over magnetic domains.", "The moments are held in their order, which a real crystal may have lost at 300 K. Another order, even of nearly the same energy, can halve or double a heavy mass.", "Values are capped at 50 mₑ. A heavier mass is only rough, and the interpolation's noise can make it far too light.", "These masses can depend strongly on the U, and with the same U two codes differed by a quarter in one of our tests. Real carriers in such a crystal may hop as small polarons, which are left out.", "The remaining notes are on the crystal's structure and ground state.", "In our tests on five chlorides and bromides, the gap in r²SCAN with a U was up to 1.5 eV too narrow.", "r²SCAN+U+rVV10 can choose the wrong magnetic order, or give one to a crystal that really has none."], "caution": "Some of these results are doubtful; see the notes after them.", "values": {"electron_mass_mₑ": 36, "electron_masses_by_direction_mₑ": {"in the ab plane": 26, "along c": "over 50"}, "electron_density_of_states_mass_mₑ": 18, "effective_density_of_conduction_states_at_300_K_per_cm3": 1.9e+21, "distance_to_the_next_conduction_band_of_its_spin_eV": 0.0, "hole_mass_mₑ": 2.9, "hole_masses_by_direction_mₑ": {"in the ab plane": 3.1, "along c": 2.6}, "hole_density_of_states_mass_mₑ": 5.4, "effective_density_of_valence_states_at_300_K_per_cm3": 3.2e+20, "distance_to_the_next_valence_band_of_its_spin_eV": 0.0}, "structure": {"cell": {"a": 6.951, "c": 5.897}, "sites": [["Rb", "2c", "1/3", "2/3", 0.25], ["Co", "2a", 0, 0, 0], ["Cl", "6h", 0.8378, 0.6756, 0.25]], "relaxed_in": "r²SCAN+U+rVV10 (U = 2.3 eV on Co)", "starting_structure": "a calculated one from the Materials Project"}, "ground_state": {"method": "r²SCAN+U+rVV10", "program": "dft", "energy_above_hull_meV_per_atom": 0, "magnetic_order": "antiferromagnetic"}, "notes_on_the_results": {"notes": ["Electrons: 26.0 mₑ in the ab plane and 180 along c, with a harmonic mean of 36.4. Their density-of-states mass, with all bands and valleys, is 17.9 mₑ. At the edge's own wavevector, the next band of its spin lies 0.04 eV higher. Among the states within 0.1 eV of the edge, that vertical distance falls to zero.", "The magnetic cell is twice as large as the crystal's primitive cell. That folds the bands, so the next band can be the same one, brought from another wavevector."], "on_the_method": {"known_error": "We have no test on magnets or on bands as narrow as its electrons', whose masses depend strongly on the functional and the U, and whose real carriers often hop as small polarons."}}, "run_times": {"this_property": ["r²SCAN+U+rVV10 single point with band energies, 5 runs (20 atoms, 126 k-points, spin-polarised): from 35 s (bands at 28 k-points) to 90 s (bands at 320 k-points) on 16 vCPUs (AMD EPYC), summing to 5.2 min.", "BoltzTraP2, band interpolation and Boltzmann transport (20 atoms, 16 bands, 322 irreducible k-points): 5 s on 4 vCPUs (AMD EPYC).", "Together these used 84 vCPU-minutes."]}}